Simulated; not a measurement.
{"formula": "Rb3AcBi2Se6", "space_group": "C2/m", "property": "Bader charges", "method": {"name": "r²SCAN+rVV10, with Bader's analysis of the density", "program": "our DFT code", "known_error": "In our tests on over 100 crystals, our DFT code's and VASP's mean charges of an element differed by 0.01 e in the median, and by about 0.3 e at most, in perchlorates, where our DFT code's match a calculation with all the electrons."}, "notes": ["A Bader charge is not an oxidation state: in a salt it's usually smaller, and in an alloy it also counts how the atoms share the space.", "Our own script averages the atoms' charges, and gives any maximum of the density on a bond between two like atoms of a non-metal or metalloid to those atoms.", "The values leave out spin–orbit coupling.", "The remaining notes are on the crystal's structure and ground state.", "Without spin–orbit coupling, the gap in r²SCAN+rVV10 of a compound of Pb, Bi or Po can be far wider than the real one, as it is in PbTe and Bi₂Te₃.", "With spin–orbit coupling a gap in r²SCAN+rVV10 is usually too narrow, so it needn't be nearer the real one than the gap without."], "values": {"mean_charges_e": {"Rb": 0.79, "Bi": 1.19, "Ac": 2.0, "Se": -1.12}, "mean_basin_volumes_Å3": {"Rb": 28.9, "Bi": 24.4, "Ac": 26.0, "Se": 39.1}}, "structure": {"cell": {"a": 7.586, "b": 13.143, "c": 8.344, "beta": 107.69}, "sites": [["Rb", "2a", 0, 0, 0], ["Rb", "4g", 0, 0.3352, 0], ["Bi", "4h", 0, 0.1669, 0.5], ["Ac", "2d", 0, 0.5, 0.5], ["Se", "4i", 0.2229, 0, 0.7071], ["Se", "8j", 0.2425, 0.3267, 0.7076]], "relaxed_in": "r²SCAN+rVV10", "starting_structure": "a calculated one from the Alexandria database"}, "ground_state": {"method": "r²SCAN+rVV10", "program": "our DFT code", "energy_above_hull_meV_per_atom": 3, "magnetic_order": "none"}, "run_times": {"this_property": ["Our DFT code, r²SCAN+rVV10 single point with Bader charges (12 atoms, 100 k-points): 21 s on 16 vCPUs (AMD EPYC)."]}}